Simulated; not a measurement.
{"formula": "Ti2MnIr2CuAl2", "space_group": "P-4m2", "property": "orbital make-up of the electronic states", "method": {"name": "r²SCAN, with Löwdin's projections of the states", "program": "our DFT code", "known_error": "In our tests on 61 crystals, our DFT code and VASP agreed within 0.05 eV on a centre and 1 point on a share nine times in ten, but another choice of orbitals often changes a share by 10 to 60% of itself, and typically moves a centre by 0.1 eV, or by 0.3 for an early metal's d and 0.7 for a metal's p."}, "notes": ["Our DFT code projects the states on free atoms' orbitals, made orthogonal by Löwdin's method, and our own script averages over energy, so counts and shares are approximate.", "A shell's centre is the mean energy of the middle 80% of its filled states, over all its element's atoms, and its marks are the means around their 10% and 90% points. Its count includes its share of the bonds, so a formally empty shell has one too.", "Energies are from the Fermi level, and states are counted down to −12 eV, or −17 for Ti 3d and Al 3p. A shell may have gaps between its marks, so its centre is a mean and needn't be a level. Weight in a distant band can pull a mark far out, and the centre too.", "Densities of states are of both spins, and are converged to about 5%, except beside narrow peaks and in dips. Those at the Fermi level are averaged over about 0.1 eV, so beside a steep edge they take in its tail.", "The rest of the states lies in shells that aren't named, such as most elements' outer s, or in no orbital, as between the atoms. Most metals' empty p shells aren't projected on, so their neighbours' counts and shares take in part of that weight.", "These states are calculated without spin–orbit coupling, which would split Ir 5d."], "values": {"filled_shells": {"Ti 3d": {"electrons_per_atom": 2.9, "centre_eV": -2.6, "lower_mark_eV": -5.4, "upper_mark_eV": -0.8}, "Mn 3d": {"electrons_per_atom": 6.1, "centre_eV": -1.26, "lower_mark_eV": -3.6, "upper_mark_eV": -0.5}, "Ir 5d": {"electrons_per_atom": 8.1, "centre_eV": -3.6, "lower_mark_eV": -5.3, "upper_mark_eV": -1.8}, "Cu 3d": {"electrons_per_atom": 9.7, "centre_eV": -3.64, "lower_mark_eV": -4.8, "upper_mark_eV": -2.4}, "Al 3p": {"electrons_per_atom": 2.5, "centre_eV": -3.79, "lower_mark_eV": -6.5, "upper_mark_eV": -1.0}}, "states_at_the_fermi_level_per_eV_per_atom": 0.28, "mean_states_per_eV_per_atom_in_ranges_from_the_fermi_level": {"−1.5 to 0 eV": 0.78, "−0.3 to 0 eV": 0.28, "0 to 0.3 eV": 0.32, "0 to 1.5 eV": 0.48}, "shares_at_the_fermi_level_percent": {"Ti 3d": 28, "Ir 5d": 19, "Mn 3d": 18, "Al 3p": 16, "Cu 3d": 7, "the rest": 12}, "states_at_the_fermi_level_per_eV_per_atom_of_its_element": {"Ti 3d": 0.32, "Mn 3d": 0.41, "Ir 5d": 0.22, "Cu 3d": 0.15, "Al 3p": 0.18}}, "structure": {"cell": {"a": 4.23, "c": 6.072}, "sites": [["Ti", "2g", 0, 0.5, 0.2397], ["Mn", "1a", 0, 0, 0], ["Ir", "1b", 0.5, 0.5, 0], ["Ir", "1d", 0, 0, 0.5], ["Cu", "1c", 0.5, 0.5, 0.5], ["Al", "2g", 0, 0.5, 0.7526]], "relaxed_in": "r²SCAN", "starting_structure": "a calculated one from the Open Quantum Materials Database"}, "ground_state": {"method": "r²SCAN", "program": "our DFT code", "energy_above_hull_meV_per_atom": 0, "magnetic_order": "none"}, "notes_on_the_results": {"notes": ["Within 1.5 eV of the Fermi level the density of states, per eV and atom and averaged over about 0.1 eV, is highest (1.52) at the upper end of that range. Within 1.5 eV of the Fermi level it is lowest (0.088) at +0.85 eV."]}, "run_times": {"this_property": ["Our DFT code, r²SCAN single point with density of states (8 atoms, 486 k-points, 2,816-point k-mesh for the density of states): 20 s on 16 vCPUs (AMD EPYC)."]}}